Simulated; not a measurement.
{"formula": "Ba2YbReO6", "space_group": "Fm-3m", "property": "relaxed structure and formation energy", "method": {"name": "r²SCAN", "program": "dft", "known_error": "On oxides and halides in our tests, it missed measured formation enthalpies by 0.07 eV per atom and volumes by 1% on average."}, "notes": ["A learned potential took the relaxation's first steps, and DFT finished it. No distortion of lower symmetry was looked for, except any that an order of spins or orbitals brings, so the crystal may be unstable against one.", "The hull is built from a list of measured and predicted phases of these elements, in the same method. Most of those were relaxed by a learned potential and then loosely by DFT, which in a few left the potential's cell as it was.", "In our tests the cohesive energies of 22 transition metals missed by 0.4 eV per atom on average, and a compound carries its elements' errors in proportion.", "The states at the Fermi level are averaged over about 0.1 eV.", "The formation energy is relative to bcc Ba, fcc Yb, hcp Re and O₂ molecules.", "Our list of phases has no other structure of this formula, so none was compared.", "r²SCAN binds trivalent Yb too weakly, by about 0.6 eV for each Yb atom beyond its usual error, and divalent YbCl₂ by 0.4, in our tests against measurement. It also puts Yb's filled 4f levels too high, which narrows the gap of a compound of divalent Yb or closes it.", "The calculation leaves out spin–orbit coupling, which is strong on Re, and can change or remove the moments, and with them the order and any gap.", "r²SCAN can give a metal moments that are too large, or that the real one lacks, and can choose the wrong order."], "caution": "Some of these results are doubtful; see the notes after them.", "values": {"formation_energy_eV_per_atom": -2.852, "energy_above_hull_meV_per_atom": 0, "cohesive_energy_eV_per_atom": 5.92, "band_gap_eV": 0.0, "states_at_fermi_level_per_eV_per_atom": 0.52, "unenhanced_sommerfeld_coefficient_mJ_per_K2_per_mol_of_atoms": 1.22, "density_g_per_cm3": 8.36, "volume_Å3_per_atom": 14.5, "magnetic_order": "antiferromagnetic", "kind_of_order_is_decided_in_this_method": false, "net_moment_μB_per_formula_unit": 0.0, "dimensions_of_bonding": 3, "is_polar": false, "nearest_neighbours_Å": {"Re–O": 1.95, "Yb–O": 2.22, "Ba–O": 2.95}, "neighbours": {"Ba": "12 O at 2.95 Å [BaO₁₂ cuboctahedron]", "Yb": "6 O at 2.22 Å [YbO₆ octahedron]", "Re": "6 O at 1.95 Å [ReO₆ octahedron]", "O": "1 Re at 1.95 Å, 1 Yb at 2.22 Å and 4 Ba at 2.95 Å"}, "shortest_distances_of_other_pairs_Å": {"Ba–Yb": 3.61, "Ba–Re": 3.61}, "lowest_mixture_of_other_formulas": [{"formula": "Ba11Re4O24", "space_group": "I4_1/a", "share_of_atoms": 0.65, "formation_energy_eV_per_atom": -2.668, "structure_is_by_analogy": true}, {"formula": "Yb2O3", "space_group": "Ia-3", "share_of_atoms": 0.25, "formation_energy_eV_per_atom": -3.469, "structure_is_from": "the Materials Project"}, {"formula": "BaReO3", "space_group": "C2/m", "share_of_atoms": 0.083, "formation_energy_eV_per_atom": -2.357, "structure_is_from": "our own calculations"}, {"formula": "Re", "share_of_atoms": 0.017}], "energy_above_that_mixture_meV_per_atom": -54}, "structure": {"cell": {"a": 8.34}, "sites": [["Ba", "8c", 0.25, 0.25, 0.25], ["Yb", "4a", 0, 0, 0], ["Re", "4b", 0.5, 0.5, 0.5], ["O", "24e", 0.2663, 0, 0]], "relaxed_in": "r²SCAN", "before_relaxation": {"source": "a calculated one from the Materials Project", "space_group": "Fm-3m", "cell": {"a": 8.428}, "sites": [["Ba", "8c", 0.25, 0.25, 0.25], ["Yb", "4a", 0, 0, 0], ["Re", "4b", 0.5, 0.5, 0.5], ["O", "24e", 0.2696, 0, 0]]}}, "notes_on_the_results": {"notes": ["Through its 12 O, Ba shares faces with 6 Ba, 4 Yb and 4 Re, and corners with 12 Ba. Through its 6 O, Yb shares faces with 8 Ba, and corners with 6 Re. Through its 6 O, Re shares faces with 8 Ba, and corners with 6 Yb.", "The relaxed crystal is itself among the listed phases, one from the Materials Project, and the Materials Project or the COD lists a sample in its space group.", "The magnetic order is undecided, since the lowest states are too close to rank with confidence.", "In its magnetic order, a distortion strains the crystal by up to 0.5% and shifts atoms by up to 0.02 Å, which is averaged out in the structure that is given. Before that averaging, Re has 6 O (4 at 1.94 and 2 at 1.98 Å).", "Its bands and formation energy have no values with spin–orbit coupling, since the run with it ended with other moments than the run without, which may or may not be the coupling's doing. Those runs have no gap, with the coupling or without it.", "With an open 4f shell on Yb, the crystal may really have a gap: in our tests r²SCAN left none in NaYbS₂, to which HSE06 gave 2.2 eV."]}, "run_times": {"relaxation_and_ground_state": ["r²SCAN single point, 19 runs: from 6 s (10 atoms, 6×6×6 k-mesh, light settings) to 7.3 min (20 atoms, 64 k-points, spin-polarised, light settings) on 4 vCPUs, summing to 26 min.", "r²SCAN single point, 4 runs (20 atoms, spin-polarised): from 29 s to 2.0 min (both of those: 64 k-points, light settings) on 16 vCPUs (AMD EPYC), summing to 4.4 min.", "r²SCAN relaxation, 7 runs (spin-polarised): from 41 s (10 atoms, 7×7×7 k-mesh, 5 steps) to 11 min (20 atoms, 150 k-points, 7 steps) on 16 vCPUs (AMD EPYC), summing to 29 min.", "r²SCAN relaxation, with its SCF unconverged, 2 runs (20 atoms, 150 k-points, spin-polarised): 92 to 98 s each on 16 vCPUs (AMD EPYC).", "r²SCAN single point with band energies, 2 runs (20 atoms, 294 k-points, bands at 97 k-points, spin-polarised): 2.1 to 3.6 min each on 16 vCPUs (AMD EPYC).", "r²SCAN single point with density of states (20 atoms, 64 k-points, 512-point k-mesh for the density of states, spin-polarised): 49 s on 16 vCPUs (AMD EPYC).", "r²SCAN+SOC single point with density of states (20 atoms, 64 k-points, 512-point k-mesh for the density of states): 30 min on 16 vCPUs (AMD EPYC).", "Together these used 21 vCPU-hours."]}}